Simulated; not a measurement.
{"formula": "KHC5O4S2", "space_group": "P2_1/c", "property": "relaxed structure and formation energy", "method": {"name": "r²SCAN+rVV10", "program": "dft", "known_error": "On molecular and organic crystals with hydrogen in our tests, none with a Hubbard U, it put 14 formation energies 0.1 eV per atom below their measured enthalpies, and made volumes 5% too small, on average. Its competing phases and elements may have used any of our builds. Put on one zero, their energies agreed within 0.13 meV per atom in nine of ten, but about one magnetic run in fifty ended in another state."}, "notes": ["A learned potential took the relaxation's first steps, and DFT finished it. No distortion of lower symmetry was looked for, except any that an order of spins or orbitals brings, so the crystal may be unstable against one.", "The hull is built from a list of measured and predicted phases of these elements, in the same method. Most of those were relaxed by a learned potential and then loosely by DFT, which in a few left the potential's cell as it was.", "A label such as C1 counts that element's sites, in the structure's order.", "The formation energy is relative to bcc K, H₂ molecules, graphite, O₂ molecules and orthorhombic S₈.", "Our list of phases has no other structure of this formula, so none was compared."], "caution": "Some of these results are doubtful; see the notes after them.", "values": {"formation_energy_eV_per_atom": -0.733, "energy_above_hull_meV_per_atom": 195, "cohesive_energy_eV_per_atom": 5.3, "band_gap_eV": 0.99, "gap_is_direct": true, "least_direct_gap_eV": 0.99, "density_g_per_cm3": 1.99, "volume_Å3_per_atom": 14.67, "magnetic_order": "none", "dimensions_of_bonding": 3, "is_polar": false, "nearest_neighbours_Å": {"H–O": 1.09, "C–O": 1.23, "C–C": 1.35, "C–S": 1.74, "K–O": 2.67}, "neighbours": {"K": "7 O at 2.67 to 2.93 Å and 1 S at 3.65 Å", "H": "2 O at 1.09 and 1.34 Å (174° apart)", "C1 and C2": "2 O at 1.23 to 1.30 Å (122 to 124° apart) and 1 C at 1.48 to 1.49 Å", "C3 and C4": "2 C at 1.36 to 1.49 Å (130° apart) and 1 S at 1.74 Å", "C5": "1 C at 1.35 Å and 2 S at 1.76 Å", "O1": "1 C at 1.25 Å and 3 K (1 at 2.67, 1 at 2.69 and 1 at 2.91 Å)", "O2": "1 C at 1.23 Å and 2 K at 2.70 and 2.76 Å", "O3": "1 C at 1.27 Å, 1 H at 1.34 Å and 1 K at 2.74 Å", "O4": "1 H at 1.09 Å, 1 C at 1.30 Å and 1 K at 2.93 Å", "S1": "2 C at 1.74 and 1.76 Å (95° apart) and 1 K at 3.65 Å", "S2": "2 C at 1.74 and 1.76 Å (95° apart)"}, "shortest_distances_of_other_pairs_Å": {"K–C": 3.07, "K–K": 3.88}, "lowest_mixture_of_other_formulas": [{"formula": "C", "share_of_atoms": 0.327}, {"formula": "K2SO4", "space_group": "Pnma", "share_of_atoms": 0.269, "formation_energy_eV_per_atom": -2.098, "structure_is_from": "the Materials Project"}, {"formula": "CO2", "space_group": "Pa-3", "share_of_atoms": 0.173, "formation_energy_eV_per_atom": -1.384, "structure_is_from": "the Materials Project"}, {"formula": "H2O", "space_group": "R-3", "share_of_atoms": 0.115, "formation_energy_eV_per_atom": -1.067, "structure_is_from": "the Materials Project"}, {"formula": "S", "share_of_atoms": 0.115}], "energy_above_that_mixture_meV_per_atom": 195}, "structure": {"cell": {"a": 8.82, "b": 3.884, "c": 23.559, "beta": 109.11}, "sites": [["K", "4e", 0.0815, 0.0369, 0.1837], ["H", "4e", 0.4664, 0.7475, 0.7952], ["C", "4e", 0.2657, 0.5458, 0.8183], ["C", "4e", 0.3433, 0.0276, 0.6468], ["C", "4e", 0.3905, 0.1014, 0.372], ["C", "4e", 0.4474, 0.609, 0.1137], ["C", "4e", 0.4941, 0.0804, 0.9739], ["O", "4e", 0.1235, 0.0342, 0.3113], ["O", "4e", 0.1996, 0.5477, 0.1285], ["O", "4e", 0.3074, 0.7412, 0.7827], ["O", "4e", 0.4042, 0.2259, 0.6931], ["S", "4e", 0.3091, 0.2027, 0.9218], ["S", "4e", 0.3378, 0.6848, 0.5472]], "relaxed_in": "r²SCAN+rVV10", "before_relaxation": {"source": "a calculated one from the Materials Cloud three-dimensional crystals database, as copied in the data set Massive Atomic Diversity", "space_group": "P2_1/c", "cell": {"a": 8.778, "b": 3.978, "c": 23.987, "beta": 108.6}, "sites": [["K", "4e", 0.0881, 0.0415, 0.183], ["H", "4e", 0.4561, 0.7199, 0.7974], ["C", "4e", 0.2636, 0.5264, 0.8223], ["C", "4e", 0.3443, 0.0175, 0.6446], ["C", "4e", 0.3886, 0.1107, 0.3749], ["C", "4e", 0.4483, 0.6163, 0.1116], ["C", "4e", 0.4936, 0.0798, 0.9744], ["O", "4e", 0.1201, 0.0427, 0.3166], ["O", "4e", 0.199, 0.5563, 0.1267], ["O", "4e", 0.3057, 0.7057, 0.7851], ["O", "4e", 0.4064, 0.208, 0.6901], ["S", "4e", 0.3075, 0.1981, 0.9242], ["S", "4e", 0.3383, 0.6841, 0.5469]]}}, "measured": ["Measured at an unlisted temperature: a = 8.827 Å, b = 3.961 Å, c = 23.923 Å and β = 109.03° (Inorganic Chemistry, 2010; COD 4316167). The relaxed volume is 3.6% smaller. In the measured cell, the relaxed fractional coordinates put every atom but H within 0.10 Å of its measured place, and every H within 0.21 Å. A measured place of H is often rough, above all where it was found with X-rays, which hardly see H and put it too near the atom that it is bonded to."], "notes_on_the_results": {"notes": ["Its formula gives only the ratio of its atoms. Judged by their distances, some form C10H2O8S4 groups.", "No moments survive from a start with parallel spins.", "The band gap is direct, at Γ. The valence bands are as high at the zone-boundary point k = (0.5, 0, 0), to within 0.01 eV. Here k is in the reciprocal axes of the conventional cell.", "At its size, the gap in r²SCAN+rVV10 is typically 20 to 40% too narrow, by our tests, and can be under half the real one."]}, "run_times": {"relaxation_and_ground_state": ["The learned potential PET-MAD, first guess at the structure, which DFT may not use (52 atoms): 18 s on 4 vCPUs (AMD EPYC).", "r²SCAN+rVV10 single point, 2 runs (52 atoms): 20 s (64 k-points) and 38 s (18 k-points, spin-polarised) on 16 vCPUs.", "r²SCAN+rVV10 relaxation (52 atoms, 24 k-points, 9 steps): 31 s on 16 vCPUs (AMD EPYC).", "r²SCAN+rVV10 single point with band energies, 2 runs (52 atoms, 36 k-points): 41 s (bands at 23 k-points) and 62 s (bands at 62 k-points) on 16 vCPUs (Intel Xeon).", "Together these used 52 vCPU-minutes."]}}